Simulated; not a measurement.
{"formula": "Ca4Ru2O9", "space_group": "P2_1/c", "property": "electronic permittivity and Born charges", "method": {"name": "HSE06 perturbation theory, with the ions held, on the structure from r²SCAN, in its magnetic order", "program": "dft", "known_error": "In our tests of HSE06 on 15 magnetic insulators, beside four in which it gave no value or didn't finish, the electronic permittivity was typically 6% from the measured one, and no crystal's mean error was much over 10%, except in two compounds of Eu, whose values were 20 and 51% too high, but no tested crystal had a moment on a 4d or 5d metal."}, "notes": ["The indices and the reflectance, at normal incidence, hold well below the gap and above the vibrations, and the polarisability is by Clausius and Mossotti's relation. A single permittivity is a mean over directions, and the single index and the reflectance follow from the mean electronic permittivity. The principal indices are listed lowest first, and the birefringence is their spread.", "Tensors have x along a and y in the plane of a and b, and a Born tensor is that of the atom at its site's listed position, with a row for each direction of the field. An element's sites are numbered in the structure's order.", "The structure's stability wasn't tested in HSE06.", "The remaining notes are on the crystal's structure and ground state.", "r²SCAN can choose the wrong magnetic order, or give one to a crystal that really has none."], "caution": "Some of these results are doubtful; see the notes after them.", "values": {"electronic_permittivity": 5.21, "refractive_index": 2.28, "principal_refractive_indices": [2.243, 2.283, 2.321], "birefringence": 0.078, "reflectance_below_the_gap": 0.153, "electronic_polarisability_Å3_per_formula_unit": 25.6, "electronic_permittivity_tensor": [[5.03, 0, -0.01], [0, 5.39, 0], [-0.01, 0, 5.21]], "born_charges_e": [{"site": "Ca1", "mean": 3.26, "tensor": [[3.44, 0.48, 0.57], [-0.37, 3.19, -0.25], [-0.61, 0.1, 3.16]]}, {"site": "Ca2", "mean": 3.32, "tensor": [[3.63, 0.22, -0.65], [-0.31, 3.31, -0.17], [0.59, 0.36, 3.03]]}, {"site": "Ca3", "mean": 2.46, "tensor": [[2.9, 0.28, -0.07], [0.18, 2.39, 0.13], [0.06, -0.13, 2.09]]}, {"site": "Ca4", "mean": 2.41, "tensor": [[1.45, -0.08, -0.02], [-0.35, 2.92, 0.03], [0.03, 0.1, 2.85]]}, {"site": "Ca5", "mean": 2.45, "tensor": [[2.87, -0.07, 0.19], [0.03, 2.09, 0.31], [-0.02, 0.45, 2.38]]}, {"site": "Ru1", "mean": 6.17, "tensor": [[5.65, -0.22, -0.42], [0.43, 6.57, 0.13], [0.66, -0.58, 6.3]]}, {"site": "Ru2", "mean": 6.25, "tensor": [[5.59, 0.41, 0.42], [-0.29, 6.64, -0.31], [-0.71, 0.05, 6.52]]}, {"site": "O1", "mean": -2.53, "tensor": [[-3.19, 0.95, -0.63], [1.16, -2.48, 0.48], [-0.71, 0.53, -1.94]]}, {"site": "O2", "mean": -2.49, "tensor": [[-2.45, -1.19, -0.16], [-1.24, -3.4, -0.21], [-0.27, -0.4, -1.63]]}, {"site": "O3", "mean": -2.35, "tensor": [[-1.85, 0.16, 0.75], [0.3, -1.6, -0.18], [0.77, -0.27, -3.61]]}, {"site": "O4", "mean": -2.71, "tensor": [[-2.48, 0.02, 1.49], [-0.01, -1.39, -0.19], [1.55, 0, -4.26]]}, {"site": "O5", "mean": -2.72, "tensor": [[-2.19, 1.41, -0.77], [1.46, -3.69, 1.12], [-0.78, 1.04, -2.27]]}, {"site": "O6", "mean": -2.74, "tensor": [[-2.29, -1.27, -0.73], [-1.4, -3.76, -1.31], [-0.67, -1.31, -2.16]]}, {"site": "O7", "mean": -2.4, "tensor": [[-1.71, 0.61, -0.39], [0.61, -3.34, 1.04], [-0.4, 0.96, -2.16]]}, {"site": "O8", "mean": -2.49, "tensor": [[-2.41, -0.81, -0.81], [-0.86, -2.59, -0.88], [-0.8, -0.71, -2.45]]}, {"site": "O9", "mean": -2.6, "tensor": [[-3.45, -0.14, 1.18], [0.12, -1.6, 0.21], [1.31, 0.25, -2.75]]}]}, "structure": {"cell": {"a": 13.525, "b": 5.683, "c": 9.541, "beta": 90.92}, "sites": [["Ca", "2a", 0, 0, 0], ["Ca", "2b", 0.5, 0, 0], ["Ca", "4e", 0.0799, 0.0596, 0.332], ["Ca", "4e", 0.2553, 0.5631, 0.512], ["Ca", "4e", 0.4085, 0.059, 0.6641], ["Ru", "4e", 0.1689, 0.5033, 0.1734], ["Ru", "4e", 0.3299, 0.0064, 0.3395], ["O", "4e", 0.0588, 0.1767, 0.6091], ["O", "4e", 0.0938, 0.717, 0.6499], ["O", "4e", 0.1291, 0.0395, 0.8594], ["O", "4e", 0.2151, 0.535, 0.9709], ["O", "4e", 0.2503, 0.2043, 0.2009], ["O", "4e", 0.2847, 0.7062, 0.2363], ["O", "4e", 0.3679, 0.2175, 0.9349], ["O", "4e", 0.4049, 0.6815, 0.966], ["O", "4e", 0.4403, 0.0367, 0.2191]], "relaxed_in": "r²SCAN", "starting_structure": "a guess, made by putting other elements into another crystal's structure, and relaxing or resizing it with learned potentials"}, "ground_state": {"method": "r²SCAN", "program": "dft", "energy_above_hull_meV_per_atom": 0, "magnetic_order": "antiferromagnetic"}, "notes_on_the_results": {"notes": ["Where the gap without exact exchange is narrow or closed, as it is here, HSE06's electronic permittivity can be far off.", "The remaining notes are on the crystal's structure and ground state.", "Without a U, the gap in r²SCAN of a compound with moments on an open d shell can be several times too narrow.", "The ground state leaves out spin–orbit coupling, which is strong on Ru, and can change or remove the moments, and with them the order and any gap."]}, "run_times": {"this_property": ["HSE06 single point (60 atoms, 12 k-points, spin-polarised): 6.3 min on 16 vCPUs (Intel Xeon).", "HSE06 DFPT permittivity and Born charges with their ground state (60 atoms, 12 k-points, spin-polarised): 4.0 h on 32 vCPUs (Intel Xeon).", "Together these used 129 vCPU-hours."]}}